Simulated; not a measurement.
{"material": "amorphous Si₀.₉Ta₀.₁O₁.₂₅N₀.₅₃ on 4H-SiC", "family": "amorphous insulators on GaN and silicon carbide", "design": {"channel": "4H-SiC", "host": "Si", "guest": "Ta", "share": 0.1, "nitrogen": 0.3}, "what": "one cell of amorphous Si₀.₉Ta₀.₁O₁.₂₅N₀.₅₃", "formula": "Ta4N22O51Si37", "method": "Quenched from the melt with the learned potential PET-MAD, which also gave the vibrations, and relaxed with its cell in r²SCAN (our DFT code). The gap with vibrations is from one snapshot, so its difference from the gap at rest is noisy. A gap is at Γ. It passes over one filled level for every 20 anions, and up to as many empty ones that are spread over fewer than ten atoms. The optical permittivity is from r²SCAN in VASP.", "check_against_measurements": {"summary": "Barriers for holes were compared with 18 photoemission values from three groups, mostly of simple oxides on GaN. A change of insulator within one group's values was 0.63 eV off, against 1.03 eV for predicting no change, but among the metal oxides alone it was hardly better than predicting no change. Barriers for electrons failed the same check (1.6 eV off, no better than no change), and oxynitrides, the interface's own dipole and the other properties are unchecked.", "properties": {"barrier for holes": {"bar": "missed, with an error in a change of 0.63 eV, where 0.5 was allowed and predicting no change gives 1.03", "least_change_taken_as_resolved": "0.65 eV"}}, "failed": {"barrier for electrons": "an error in a change of 1.63 eV, against a bar of 0.50 and 1.60 for predicting no change"}}, "known_limit": "Against 12 measured cases on GaN and SiC, ten of this method's conduction edges were within about 0.8 eV, as often high as low. MgO's was about 3 eV too low, and that of an oxide of Al and Ti 1.5 eV too high. So a change in the barrier for electrons between insulators was no better than predicting none.", "caveats": ["By our own rule, a cell is partly crystallised if its cations' strongest Bragg peak is over half a perfect crystal's. Glassy ones have 0.15 to 0.4 of it, and some lie between.", "The hybrid's gaps of these glasses can miss those of real films by about 2 eV either way. Silica's is 9.9 eV against a measured 8.9 (Afanas'ev and Stesmans, 2000), and MgO's barriers on GaN are 2.3 eV for holes and 0.1 for electrons, against a measured 1.2 and 2.8 (Supardan and colleagues, 2019)."], "quench_ps": 13.8, "partly_crystallised": false, "density_g_cm3": 3.029, "optical_permittivity_zz": 2.872, "gap_ev": {"r2scan": 2.991, "hse06": 3.881, "dielectric_dependent_pbe0": 5.492, "dielectric_dependent_pbe0_with_vibrations": 5.919}, "cations": {"Si": {"anions_around": 4.0, "median_bond_angstrom": 1.655}, "Ta": {"anions_around": 5.0, "median_bond_angstrom": 1.949}}, "largest_force_left_ev_angstrom": 0.032, "structure_from_learned_potential": {"lattice_angstrom": [[11.624, 0.0, 0.0], [0.0, 11.624, 0.0], [0.0, 0.0, 11.624]], "sites_fractional": [["Si", 0.7906, 0.3062, 0.8862], ["O", 0.5304, 0.1098, 0.9364], ["O", 0.9095, 0.6511, 0.1252], ["O", 0.2025, 0.5195, 0.6659], ["N", 0.3704, 0.0011, 0.3479], ["O", 0.1963, 0.902, 0.7154], ["Si", 0.8692, 0.7857, 0.1074], ["Si", 0.4708, 0.4777, 0.4979], ["N", 0.9714, 0.4035, 0.204], ["Si", 0.6711, 0.4592, 0.0444], ["N", 0.1602, 0.2487, 0.1422], ["O", 0.1911, 0.3916, 0.3167], ["Si", 0.4383, 0.4676, 0.1064], ["Ta", 0.2139, 0.063, 0.6945], ["O", 0.1551, 0.9875, 0.1586], ["O", 0.7327, 0.3029, 0.7474], ["O", 0.7979, 0.4497, 0.1078], ["Ta", 0.9664, 0.5156, 0.055], ["O", 0.7704, 0.9045, 0.7377], ["O", 0.4816, 0.8164, 0.4519], ["Si", 0.4783, 0.6968, 0.1745], ["Si", 0.3267, 0.9277, 0.9086], ["N", 0.5584, 0.1937, 0.3386], ["O", 0.1452, 0.4262, 0.8613], ["Si", 0.1161, 0.3839, 0.2004], ["Si", 0.452, 0.4645, 0.8418], ["O", 0.5569, 0.7481, 0.0696], ["N", 0.768, 0.0601, 0.3102], ["O", 0.9831, 0.9055, 0.6172], ["N", 0.4106, 0.1483, 0.1647], ["O", 0.3022, 0.2001, 0.6391], ["N", 0.9542, 0.1172, 0.1128], ["O", 0.23, 0.6107, 0.3057], ["O", 0.1155, 0.1216, 0.3123], ["Si", 0.5048, 0.7397, 0.5673], ["Si", 0.3982, 0.2914, 0.6718], ["O", 0.5197, 0.6019, 0.5459], ["N", 0.0877, 0.5258, 0.4714], ["O", 0.0631, 0.0772, 0.7564], ["Si", 0.2067, 0.5055, 0.3999], ["Si", 0.129, 0.8697, 0.0807], ["O", 0.5121, 0.2201, 0.7407], ["Si", 0.7115, 0.9657, 0.2109], ["N", 0.35, 0.0391, 0.8052], ["N", 0.3622, 0.5751, 0.8268], ["N", 0.3767, 0.5987, 0.1294], ["Si", 0.4234, 0.1025, 0.0278], ["Si", 0.3039, 0.2446, 0.1164], ["O", 0.0937, 0.8865, 0.4051], ["O", 0.3256, 0.1964, 0.9844], ["Si", 0.8061, 0.0109, 0.4428], ["Si", 0.1406, 0.8259, 0.8209], ["Si", 0.0075, 0.4448, 0.8281], ["Si", 0.3446, 0.71, 0.7804], ["O", 0.9965, 0.436, 0.689], ["Si", 0.6579, 0.7174, 0.9797], ["N", 0.708, 0.0372, 0.5416], ["O", 0.7563, 0.5059, 0.3099], ["Si", 0.8508, 0.085, 0.0233], ["Si", 0.8337, 0.408, 0.242], ["Si", 0.9791, 0.922, 0.4805], ["O", 0.4051, 0.7941, 0.2401], ["Si", 0.2509, 0.4763, 0.7854], ["O", 0.7769, 0.2893, 0.2886], ["O", 0.9894, 0.8516, 0.0826], ["O", 0.7873, 0.8454, 0.2054], ["O", 0.5723, 0.6508, 0.2708], ["N", 0.6257, 0.8032, 0.6263], ["O", 0.7812, 0.7799, 0.9981], ["N", 0.996, 0.812, 0.8217], ["N", 0.9159, 0.3752, 0.9147], ["O", 0.0125, 0.6497, 0.6608], ["N", 0.5657, 0.9603, 0.2539], ["N", 0.5045, 0.361, 0.5914], ["O", 0.3875, 0.9677, 0.0259], ["O", 0.5759, 0.4555, 0.7796], ["Si", 0.6942, 0.1845, 0.3188], ["N", 0.3538, 0.371, 0.7819], ["O", 0.6769, 0.5805, 0.9781], ["Si", 0.7075, 0.7702, 0.7431], ["Ta", 0.9374, 0.9579, 0.7692], ["O", 0.5707, 0.0054, 0.7307], ["O", 0.8557, 0.8745, 0.4332], ["O", 0.6214, 0.7543, 0.8507], ["O", 0.7341, 0.0282, 0.0866], ["O", 0.1863, 0.7496, 0.1272], ["O", 0.7955, 0.1773, 0.9326], ["O", 0.5482, 0.4539, 0.3856], ["O", 0.6784, 0.3559, 0.9548], ["N", 0.5775, 0.4582, 0.1572], ["O", 0.4727, 0.4382, 0.9747], ["O", 0.3478, 0.3726, 0.1461], ["Si", 0.4626, 0.8834, 0.3302], ["Si", 0.081, 0.1219, 0.1681], ["O", 0.3942, 0.7448, 0.6545], ["N", 0.9815, 0.5825, 0.89], ["Ta", 0.2023, 0.0073, 0.3766], ["N", 0.1843, 0.8962, 0.9421], ["Si", 0.662, 0.9509, 0.6391], ["O", 0.8941, 0.9983, 0.9173], ["Si", 0.0722, 0.5314, 0.6089], ["Si", 0.4911, 0.0887, 0.804], ["Si", 0.9489, 0.6754, 0.7816], ["Si", 0.2273, 0.6189, 0.1666], ["N", 0.1327, 0.5124, 0.1113], ["O", 0.8112, 0.6809, 0.7515], ["O", 0.3352, 0.4815, 0.4672], ["O", 0.2009, 0.0435, 0.5321], ["Si", 0.618, 0.5188, 0.2866], ["O", 0.9399, 0.0585, 0.4675], ["O", 0.2041, 0.7067, 0.7962], ["Si", 0.6049, 0.3395, 0.7067], ["Si", 0.4801, 0.0895, 0.2802], ["O", 0.3891, 0.8113, 0.8656]]}, "structure_after_r2scan": {"lattice_angstrom": [[11.283, -0.118, 0.085], [-0.118, 11.792, 0.335], [0.085, 0.335, 11.907]], "sites_fractional": [["Si", 0.7878, 0.3086, 0.894], ["O", 0.5356, 0.1089, 0.9279], ["O", 0.9062, 0.6472, 0.1216], ["O", 0.2084, 0.5241, 0.6702], ["N", 0.3657, 0.9899, 0.3405], ["O", 0.194, 0.912, 0.7146], ["Si", 0.8667, 0.7814, 0.1053], ["Si", 0.4697, 0.4877, 0.5011], ["N", 0.9731, 0.3966, 0.2045], ["Si", 0.6651, 0.4547, 0.0479], ["N", 0.1625, 0.2453, 0.1465], ["O", 0.1908, 0.3937, 0.3172], ["Si", 0.4363, 0.4711, 0.1101], ["Ta", 0.2124, 0.0734, 0.6922], ["O", 0.1583, 0.9911, 0.1314], ["O", 0.7352, 0.3153, 0.7564], ["O", 0.795, 0.437, 0.1119], ["Ta", 0.9624, 0.514, 0.0577], ["O", 0.7619, 0.9096, 0.7399], ["O", 0.4834, 0.8154, 0.4474], ["Si", 0.4793, 0.692, 0.1778], ["Si", 0.3301, 0.9304, 0.9007], ["N", 0.5541, 0.1783, 0.3353], ["O", 0.1451, 0.4382, 0.8703], ["Si", 0.1212, 0.3793, 0.2003], ["Si", 0.4595, 0.4782, 0.8483], ["O", 0.5533, 0.7417, 0.0665], ["N", 0.7714, 0.0475, 0.304], ["O", 0.9724, 0.899, 0.6244], ["N", 0.4162, 0.1417, 0.1531], ["O", 0.2891, 0.2239, 0.6558], ["N", 0.9537, 0.1159, 0.1026], ["O", 0.2111, 0.6114, 0.3042], ["O", 0.1128, 0.0946, 0.2989], ["Si", 0.5029, 0.7436, 0.5652], ["Si", 0.3934, 0.3077, 0.6883], ["O", 0.5196, 0.6096, 0.5452], ["N", 0.0837, 0.5137, 0.4829], ["O", 0.0546, 0.0803, 0.7458], ["Si", 0.1989, 0.5033, 0.4002], ["Si", 0.1315, 0.8711, 0.0718], ["O", 0.5116, 0.2331, 0.7465], ["Si", 0.7138, 0.9591, 0.206], ["N", 0.3508, 0.0464, 0.8007], ["N", 0.3669, 0.5854, 0.8287], ["N", 0.3734, 0.5951, 0.1394], ["Si", 0.4252, 0.0992, 0.0199], ["Si", 0.307, 0.2389, 0.1082], ["O", 0.1093, 0.8739, 0.4334], ["O", 0.3249, 0.1941, 0.9801], ["Si", 0.8138, 0.997, 0.4335], ["Si", 0.1398, 0.8281, 0.819], ["Si", 0.004, 0.4515, 0.8371], ["Si", 0.3462, 0.7185, 0.7782], ["O", 0.9943, 0.4399, 0.7024], ["Si", 0.6579, 0.7127, 0.9797], ["N", 0.7172, 0.034, 0.5299], ["O", 0.7615, 0.4947, 0.307], ["Si", 0.8502, 0.0829, 0.016], ["Si", 0.8329, 0.3954, 0.2444], ["Si", 0.9808, 0.9041, 0.491], ["O", 0.4053, 0.7834, 0.2434], ["Si", 0.254, 0.4869, 0.792], ["O", 0.7794, 0.2774, 0.3025], ["O", 0.9885, 0.8512, 0.0795], ["O", 0.7867, 0.8386, 0.2029], ["O", 0.58, 0.645, 0.2665], ["N", 0.6196, 0.8114, 0.6288], ["O", 0.7793, 0.7836, 0.9975], ["N", 0.9913, 0.8111, 0.8239], ["N", 0.9145, 0.3762, 0.9266], ["O", 0.0156, 0.6506, 0.6624], ["N", 0.5641, 0.9546, 0.2468], ["N", 0.5017, 0.3787, 0.6035], ["O", 0.3893, 0.9654, 0.0165], ["O", 0.5852, 0.4685, 0.7833], ["Si", 0.6949, 0.1679, 0.3234], ["N", 0.3584, 0.3827, 0.7982], ["O", 0.6884, 0.5798, 0.9868], ["Si", 0.7015, 0.7735, 0.7427], ["Ta", 0.9326, 0.9559, 0.771], ["O", 0.5734, 0.0248, 0.7173], ["O", 0.8569, 0.8601, 0.4373], ["O", 0.6183, 0.7464, 0.8521], ["O", 0.732, 0.0226, 0.0823], ["O", 0.1874, 0.7511, 0.1233], ["O", 0.7914, 0.1762, 0.9279], ["O", 0.5516, 0.4578, 0.3955], ["O", 0.673, 0.3524, 0.9644], ["N", 0.5747, 0.454, 0.1654], ["O", 0.4876, 0.4634, 0.9807], ["O", 0.3472, 0.3669, 0.1314], ["Si", 0.4596, 0.8756, 0.3245], ["Si", 0.0831, 0.113, 0.158], ["O", 0.3882, 0.7486, 0.6492], ["N", 0.9737, 0.5843, 0.89], ["Ta", 0.2027, 0.0051, 0.3915], ["N", 0.1853, 0.8933, 0.9347], ["Si", 0.6604, 0.9573, 0.6343], ["O", 0.8922, 0.9996, 0.9133], ["Si", 0.0731, 0.5319, 0.6159], ["Si", 0.4954, 0.0968, 0.7989], ["Si", 0.9482, 0.6772, 0.7793], ["Si", 0.2207, 0.62, 0.1679], ["N", 0.133, 0.5124, 0.1115], ["O", 0.8079, 0.6873, 0.7444], ["O", 0.3331, 0.4897, 0.4632], ["O", 0.216, 0.0636, 0.5331], ["Si", 0.6205, 0.5134, 0.2875], ["O", 0.9533, 0.0391, 0.4579], ["O", 0.2022, 0.7118, 0.7957], ["Si", 0.6072, 0.3556, 0.7131], ["Si", 0.4795, 0.0799, 0.27], ["O", 0.3936, 0.8208, 0.8528]]}, "run_times": ["r²SCAN and HSE06 on the channel's crystal in our DFT code (8 atoms): 8 s on 16 vCPUs (Intel Xeon).", "melt, quench and vibrations of the glass with PET-MAD, 6 runs (114 atoms): 1,003 to 2,229 s each on 4 vCPUs (AMD EPYC, Intel Xeon).", "r²SCAN relaxation of the glass in our DFT code, 6 runs (114 atoms): 125 to 352 s each on 16 vCPUs (AMD EPYC).", "levels of the glass in our DFT code, once with HSE06 and twice with dielectric-dependent PBE0, 6 runs (114 atoms): 180 to 346 s each on 16 vCPUs (AMD EPYC, Intel Xeon).", "melt and quench of the insulator on the channel with PET-MAD, 10 runs (290 atoms): 556 to 3,292 s each on 16 vCPUs (AMD EPYC, Intel Xeon).", "r²SCAN relaxation of the stack in our DFT code, 10 runs (386 atoms): 149 to 502 s each on 16 vCPUs (AMD EPYC, Intel Xeon)."]}